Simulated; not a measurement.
{"property": "segregation of a dopant, solute or vacancy to a planar fault", "host": "Pt", "host_structure": "fcc", "fault": "coherent twin boundary on (1 1 1)", "guest": "Al on a site of Pt", "series": ["Guests on sites of Pt at the coherent twin boundary on (1 1 1) in fcc Pt"], "definition": "A segregation energy is that of the cell with the guest at a site, less that with it at the reference, 9.1 Å from the fault's middle. A negative one means that the fault binds the guest.", "method": "r²SCAN, with plane waves and PAW, in a fixed periodic cell of 192 sites, in which the faults lie 18 Å apart and the guest 9.7 Å from its images. The learned potential PET-MAD, which knows no charge, relaxed 15 starts, with the guest or its neighbours pushed off each site. r²SCAN relaxed every atom, from each ideal site, keeping each start's symmetry. The plane waves faded out smoothly about a cutoff of 570 eV, with Gaussian smearing of 0.2 eV, and energies are taken to zero width. It was relaxed on 4×4×1 k-points, and its energy is on 7×7×2. The DFT code's search for lower electronic states ran on each final structure, on the coarser mesh, and included magnetic ones. PBEsol and RPBE repeated the main sites as single points on r²SCAN's structures, at 330 and 330 eV. The structures were scaled by 0.994 for PBEsol and 1.013 for RPBE, which brings the pure host to that functional's own volume. There is no spin–orbit coupling, and no vibration or temperature. Neighbours are listed out to 3.40 Å, or to 1.22 times the nearest one's distance if that is more.", "known_errors": "No segregation energy has been checked directly. The changes that they imply in an intrinsic fault's energy missed their check against four measured alloys of Cu and Ag, with 5 to 10% of solute: all fell, as measured, but the median error was 75% (8 mJ/m²), and the three of Cu fell too far. Wider or longer cells, or denser k-meshes, moved the energies of ten substitutional solutes in nonmagnetic elemental metals by 0.005 eV (5%) on average, and at most by 0.02. Larger cells weren't tried in compounds. A search with three times the starts and no symmetry changed one of 13 cases drawn at random, none of them an interstitial, by over 0.01 eV. That was Ni in TiN, by 0.06, which can leave its site in several directions. A metal's expansion is an estimate, corrected by the finer mesh's stress and a guessed stiffness, and can differ by 0.05 Å from its relaxed structure's.", "segregation_energy_on_the_site_nearest_the_fault's_middle_eV": {"r2SCAN": 0.025, "PBEsol": 0.012, "RPBE": 0.015}, "agreement": "The methods agree on the sign. They span 0.013, or 75% of their mean size.", "lowest_site_near_the_fault": {"height_ang": -4.57, "segregation_energy_eV": {"r2SCAN": -0.02, "PBEsol": -0.016, "RPBE": -0.017}}, "sites": [{"height_ang": 0.0, "segregation_energy_eV": {"r2SCAN": 0.025, "PBEsol": 0.012, "RPBE": 0.015}, "r2SCAN": {"without_the_guest": {"stacking": "hexagonal", "neighbours_ang": "6 Pt at 2.787, 6 Pt at 2.808", "bader_charge_e": -0.01}, "neighbours_ang": "12 Pt at 2.743", "move_off_the_site_ang": 0.0, "bader_charge_e": 2.27, "segregation_on_the_coarser_mesh_eV": 0.03}}, {"height_ang": -2.3, "segregation_energy_eV": {"r2SCAN": -0.005, "PBEsol": -0.018, "RPBE": -0.01}, "r2SCAN": {"without_the_guest": {"stacking": "cubic", "neighbours_ang": "9 Pt at 2.786, 3 Pt at 2.808", "bader_charge_e": 0.0}, "neighbours_ang": "3 Pt at 2.736, 6 Pt at 2.745, 3 Pt at 2.752", "move_off_the_site_ang": 0.04, "bader_charge_e": 2.28, "segregation_on_the_coarser_mesh_eV": 0.0}}, {"height_ang": -4.57, "segregation_energy_eV": {"r2SCAN": -0.02, "PBEsol": -0.016, "RPBE": -0.017}, "r2SCAN": {"without_the_guest": {"stacking": "cubic", "neighbours_ang": "12 Pt at 2.786", "bader_charge_e": 0.0}, "neighbours_ang": "3 Pt at 2.723, 3 Pt at 2.733, 6 Pt at 2.746", "move_off_the_site_ang": 0.01, "bader_charge_e": 2.29, "segregation_on_the_coarser_mesh_eV": -0.025}}, {"height_ang": -6.85, "segregation_energy_eV": {"r2SCAN": -0.008}, "r2SCAN": {"without_the_guest": {"stacking": "cubic", "neighbours_ang": "12 Pt at 2.787", "bader_charge_e": 0.0}, "neighbours_ang": "6 Pt at 2.729, 6 Pt at 2.746", "move_off_the_site_ang": 0.0, "bader_charge_e": 2.29, "segregation_on_the_coarser_mesh_eV": -0.007}}, {"height_ang": -9.12, "role": "the reference", "stands_at_eV": 0.0, "r2SCAN": {"without_the_guest": {"stacking": "cubic", "neighbours_ang": "12 Pt at 2.787", "bader_charge_e": 0.0}, "neighbours_ang": "6 Pt at 2.730, 6 Pt at 2.746", "move_off_the_site_ang": 0.0, "bader_charge_e": 2.29}}], "change_in_the_fault's_energy_for_each_percent_of_those_sites_mJ_per_m2": {"about": "It's an estimate for dilute guests spread at random, with no segregation. One part sums the energies on the 5 atomic planes of Pt nearest the fault, and is uncertain by about 1.0, from the reference alone. The other is from the fault's own stress, as each per cent changes the lattice by −0.044%, taken as alike along all axes.", "r2SCAN": -1.5, "its_parts": {"from_the_sites": -0.6, "from_the_lattice": -0.9}}, "relaxation_volume_at_the_reference_from_the_cell's_pressure_r2SCAN_ang3": -2.0, "clean_fault_r2SCAN": {"energy_mJ_per_m2": 163, "expansion_along_the_normal_ang": 0.04, "volume_for_each_site_ang3": 15.34}, "perfect_crystal_r2SCAN": {"space_group": "Fm-3m (225)", "unstrained_cell_to_which_the_indices_refer": {"a_ang": 3.942, "b_ang": 3.942, "c_ang": 3.942, "alpha": 90.0, "beta": 90.0, "gamma": 90.0}, "bulk_modulus_at_fixed_shape_and_sites_GPa": 271}, "structures_r2SCAN": {"about": "The atoms are those nearest the guest, in Å from it, with z along the fault's normal.", "cell_ang": [[8.361, -4.827, 0.0], [0.0, 9.655, 0.0], [0.0, 0.0, 36.49]], "at_a_height_of_0.0_ang": ["Al 0.000 0.000 0.000", "Pt -1.371 0.792 -2.237", "Pt -1.371 0.792 2.237", "Pt 0.000 -1.583 -2.237", "Pt 0.000 -1.583 2.237", "Pt 1.371 0.792 -2.237", "Pt 1.371 0.792 2.237", "Pt 1.358 2.385 0.000", "Pt 2.744 -0.016 0.000", "Pt -1.386 -2.368 0.000", "Pt 1.386 -2.368 0.000", "Pt -2.744 -0.016 0.000", "Pt -1.358 2.385 0.000", "Pt -2.815 -1.625 -2.296", "Pt -2.815 -1.625 2.296", "Pt 2.815 -1.625 -2.296", "Pt 2.815 -1.625 2.296", "Pt 0.000 3.250 -2.296", "Pt 0.000 3.250 2.296", "Pt 4.161 2.402 0.000", "Pt 0.000 -4.804 0.000", "Pt -4.161 2.402 0.000", "Pt -1.393 -0.804 -4.531", "Pt -1.393 -0.804 4.531", "Pt 0.000 1.608 -4.531", "Pt 0.000 1.608 4.531", "Pt 1.393 -0.804 -4.531", "Pt 1.393 -0.804 4.531", "Pt 4.163 0.788 -2.296", "Pt 4.163 0.788 2.296"], "at_the_reference": ["Al 0.000 0.000 0.000", "Pt 1.369 0.790 -2.226", "Pt -1.369 -0.790 2.226", "Pt 1.369 -0.790 2.226", "Pt 0.000 -1.580 -2.226", "Pt 0.000 1.580 2.226", "Pt -1.369 0.790 -2.226", "Pt 1.373 2.378 0.000", "Pt 2.746 0.000 0.000", "Pt -1.373 -2.378 0.000", "Pt 1.373 -2.378 0.000", "Pt -2.746 0.000 0.000", "Pt -1.373 2.378 0.000", "Pt 2.812 1.624 2.273", "Pt -2.812 -1.624 -2.273", "Pt 0.000 -3.247 2.273", "Pt 2.812 -1.624 -2.273", "Pt -2.812 1.624 2.273", "Pt 0.000 3.247 -2.273", "Pt 1.394 0.805 4.516", "Pt -1.394 -0.805 -4.516", "Pt 0.000 -1.609 4.516", "Pt 1.394 -0.805 -4.516", "Pt -1.394 0.805 4.516", "Pt 0.000 1.609 -4.516", "Pt -4.161 -0.787 2.266", "Pt 2.762 3.210 -2.266", "Pt -2.762 -3.210 2.266", "Pt 4.161 0.787 -2.266", "Pt -1.399 -3.997 -2.266"]}, "run_times": ["r²SCAN relaxation of the perfect crystal, in the DFT code (1 atoms): 16 s on 8 vCPUs (AMD EPYC).", "r²SCAN relaxation of a fault, with single points of it and of the perfect crystal, in the DFT code, in which at least one calculation stopped for want of memory (16 atoms): 1,510 s on 16 vCPUs (Intel Xeon).", "a search of a guest's sites and forms on the learned potential PET-MAD (192 atoms): 63 s on 16 vCPUs (Intel Xeon).", "r²SCAN runs of the wide cell without a guest, in the DFT code (192 atoms): 216 s on 16 vCPUs (AMD EPYC 9755).", "r²SCAN runs of the wide cell without a guest, in the DFT code (192 atoms): 38 s on one H100.", "r²SCAN relaxation and single point of a guest at one site, in the DFT code, 5 runs (192 atoms): 87 to 100 s each on one H100.", "PBEsol search for the perfect crystal's volume, in the DFT code (1 atoms): 5 s on 8 vCPUs (AMD EPYC).", "PBEsol single points on r²SCAN's structures, in the DFT code, 4 runs (192 atoms): 795 to 1,288 s each on 16 vCPUs (AMD EPYC 9755, Intel Xeon 6975P-C).", "RPBE search for the perfect crystal's volume, in the DFT code (1 atoms): 5 s on 8 vCPUs (AMD EPYC).", "RPBE single points on r²SCAN's structures, in the DFT code, 4 runs (192 atoms): 703 to 1,442 s each on 16 vCPUs (AMD EPYC 9755, Intel Xeon 6975P-C, Intel Xeon Platinum 8488C)."]}